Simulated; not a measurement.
{"formula": "Cu3TaTe2Se2", "space_group": "Cmm2", "property": "refractive index and optical absorption", "method": {"name": "r²SCAN+rVV10 by independent particles, moved to HSE06's gap, without excitons, local fields, phonons or spin–orbit coupling", "program": "dft", "known_error": "In our tests on 54 crystals with direct gaps over 1.2 eV, it missed the refractive index measured below the gap by 3% on average, while Abbe numbers were about a quarter too high, and absorption near the edge was often only half the measured."}, "notes": ["If p, d or f levels of Te form a band edge, spin–orbit coupling mixes them, which can brighten a weak or forbidden transition, though not one that parity forbids, and can shrink the spread between polarisations.", "The onsets share the error of HSE06's gap. In our tests on nine compounds of Cu with an early transition metal, HSE06 was usually too wide, by 0.3 eV on average, and in two such oxides of Ag it was within 0.25.", "Coordinates of k are in the reciprocal axes of the conventional cell.", "The remaining notes are on the crystal's structure and ground state.", "r²SCAN+rVV10 puts Cu's and Ag's filled d levels too high, so such a compound's gap is typically 0.6 to 1.1 eV too narrow, and can close."], "values": {"refractive_index_at_long_wavelengths": 2.86, "electronic_permittivity": 8.2, "refractive_index_at_589_nm": 3.26, "refractive_index_at_589_nm_by_polarisation": {"along a": 3.37, "along b": 3.19, "along c": 3.22}, "birefringence_at_long_wavelengths": 0.12, "birefringence_at_589_nm": 0.186, "abbe_number": null, "onset_of_direct_absorption_at_1_per_μm_eV": 2.52, "onset_above_band_gap_eV": 0.7, "onset_of_direct_absorption_at_10_per_μm_eV": 2.77, "direct_absorption_at_589_nm_per_μm": 0, "efficiency_of_an_ideal_solar_cell_0.5_μm_thick_by_direct_absorption_percent": 9.0}, "structure": {"cell": {"a": 8.081, "b": 8.254, "c": 5.738}, "sites": [["Cu", "2a", 0, 0, 0], ["Cu", "4c", 0.25, 0.25, 0.4886], ["Ta", "2a", 0, 0, 0.495], ["Te", "4d", 0.2685, 0, 0.7599], ["Se", "4e", 0, 0.2414, 0.2489]], "relaxed_in": "r²SCAN+rVV10", "starting_structure": "a calculated one from the Materials Project"}, "ground_state": {"method": "r²SCAN+rVV10", "program": "dft", "energy_above_hull_meV_per_atom": 2, "magnetic_order": "none"}, "notes_on_the_results": {"notes": ["Every transition is moved up by 0.61 eV, which makes the least direct gap 2.37 eV, as in HSE06. The band gap in HSE06 is 1.82 eV, and without phonons nothing is absorbed between the two.", "The transition across r²SCAN+rVV10's least direct gap, at the zone-boundary point k = (0, 0, 0.5), is weak: its Kane energy 2|p|²/m is 0.05 eV, as a mean over polarisations (0.00 along a, 0.16 along b and 0.00 along c). The first transition at that point whose mean Kane energy is 1 eV or more lies 1.04 eV higher.", "Some polarisation reaches 1 per μm at 2.42 eV, and at 2.58 eV all of them do, a spread of 0.17 eV. By axis, it is first reached at 2.58 eV along a, 2.42 eV along b and 2.55 eV along c.", "Up to 9 eV, the mean ε₂, smoothed, has 5 peaks, of which the lowest in energy and the most prominent are 12 at 3.3 eV, 11 at 4.2 eV, 7.3 at 6.2 eV and 7.5 at 7.7 eV.", "The mean index rises by 0.6147 from 656 to 486 nm, for an Abbe number of 3.7, which doesn't count, since the crystal absorbs at or near those wavelengths.", "Sunlight (AM1.5G) offers 19.0 mA/cm² above the band gap of 1.82 eV, of which a film 500 nm thick on a mirror, with no reflection at its front, absorbs 6.5 by direct transitions. With only the radiative loss of a perfect absorber with that gap, a film's efficiency would be 9.0%. With so indirect a gap a real film also absorbs with a phonon's help, as silicon does, and could be far more efficient.", "Spin–orbit coupling, which is left out, narrows the band gap by 0.08 eV, but hardly changes the least direct one."]}, "run_times": {"this_property": ["HSE06 single point with band energies (8 atoms, 108 k-points, bands at 9 k-points): 32 s on 16 vCPUs (AMD EPYC).", "r²SCAN+rVV10 single point with independent-particle optics, 2 runs (8 atoms, 96 k-points): 41 s (1 k-point for the optics, 20 empty bands) and 8.5 min (41 empty bands) on 4 vCPUs (Intel Xeon).", "Together these used 45 vCPU-minutes."]}}